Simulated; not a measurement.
{"formula": "LaIrAl", "space_group": "Pbcm", "property": "Bader charges", "method": {"name": "r²SCAN, with Bader's analysis of the density", "program": "our DFT code", "known_error": "In our tests on over 100 crystals, our DFT code's and VASP's mean charges of an element differed by 0.01 e in the median, and by about 0.3 e at most, in perchlorates, where our DFT code's match a calculation with all the electrons."}, "notes": ["A Bader charge is not an oxidation state: in a salt it's usually smaller, and in an alloy it also counts how the atoms share the space.", "Our own script averages the atoms' charges, and gives any maximum of the density on a bond between two like atoms of a non-metal or metalloid to those atoms.", "Electrons between the atoms, as in an electride, count as an atom's unless the density has a maximum there.", "The values leave out spin–orbit coupling."], "values": {"mean_charges_e": {"La": 1.38, "Ir": -2.89, "Al": 1.5}, "mean_basin_volumes_Å3": {"La": 22.4, "Ir": 32.2, "Al": 10.0}}, "structure": {"cell": {"a": 5.873, "b": 7.734, "c": 5.689}, "sites": [["La", "4d", 0.1462, 0.0911, 0.25], ["Ir", "4d", 0.3454, 0.4771, 0.25], ["Al", "4c", 0.5859, 0.25, 0]], "relaxed_in": "r²SCAN", "starting_structure": "a calculated one from the Open Quantum Materials Database"}, "ground_state": {"method": "r²SCAN", "program": "our DFT code", "energy_above_hull_meV_per_atom": 0, "magnetic_order": "none"}, "run_times": {"this_property": ["Our DFT code, r²SCAN single point with Bader charges (12 atoms, 350 k-points): 29 s on 16 vCPUs (Intel Xeon)."]}}